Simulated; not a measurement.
{"fragment": "AlH2(Me-amd)", "formula": "AlC4H11N2", "abbreviations": {"Me-amd": "N,N'-dimethylacetamidinate, C4H9N2"}, "face": "Ir(111)", "about": "Part of a network of reactions for the thermal atomic layer deposition of Ir on itself. The slab was cut from the crystal at rev-vdW-DF2's lattice (a = 3.859 Å), and is 11.1 Å thick, with its lowest 67% of atoms held. In rev-vdW-DF2's tests of this slab with Cl, CO and an adatom, a finer k-mesh than the energies' moved an energy of adsorption by up to 0.02 eV (1.0%), a wider cell (where the site was the same) by 0.05 eV (2.3%), and more held layers by 0.06 eV (2.9%), where the percentages are of those energies' mean size.", "method": "Plane-wave PAW DFT. rev-vdW-DF2 made the structures and vibrations, from starts that learned potentials proposed, and r²SCAN+rVV10, optB88-vdW and RPBE are single points on those structures. optB88-vdW is close kin to rev-vdW-DF2, so their agreement shows little, and RPBE has no dispersion, so it binds large fragments too weakly. A star marks what is adsorbed. Each fragment is alone in its cell on a clean face, where a film that grows is crowded and rough. Energies are electronic, with no zero-point energy unless they say so. The slab is Ir96, with its lowest 64 atoms held, in a cell of 1.03 nm² by 30 Å, with a dipole correction. Its k-mesh is 2×2 shifted for structures and 3×3 shifted for energies, which are extrapolated from a Gaussian smearing of 0.2 eV. Each energy had a search for lower electronic states. rev-vdW-DF2's also tested for a magnet, and the other methods have spin only where it found one. Free molecules and solids were relaxed in rev-vdW-DF2 too, in cells and meshes of their own, and each method has one cutoff for them and the slab. Atoms count as bonded within 1.22 times the sum of their covalent radii plus 0.1 Å, and hollows of different stacking aren't told apart. Wavenumbers are with the slab held still, so by the reduced mass the stretch of a bond to one of its atoms is too low, by up to about half where that atom is much the lighter.", "search": "The learned potential PET-MAD relaxed 112 starts, which were made by docking it at random sites. It then tried 96 changes to the lowest. Another learned potential relaxed 144 more starts. DFT relaxed 6 of the proposed structures.", "known_errors": ["Against 9 binding energies of H, O and small molecules on Ru, Rh and Ir, derived from measurements, the mean absolute error was 0.33 eV (29% of the mean size) in rev-vdW-DF2, 0.49 (43%) in r²SCAN+rVV10, 0.33 (29%) in optB88-vdW and 0.29 (25%) in RPBE. In rev-vdW-DF2, all of them were too strong. RPBE's error is mostly that of NH₃ and two alkanes, which it binds too weakly or not at all. In rev-vdW-DF2, 7 differences between them of over 0.2 eV (0.61 on average) were 25% off, and 100% had the right sign. So rev-vdW-DF2 missed our pass mark (0.2 eV and 25%, with differences under 50% off and 85% right in sign). Trends between faces are barely tested. No measured case had a halogen, a precursor or a large ligand, or was on Mo or a compound.", "In all 26 whole reactions that were checked against tabulated enthalpies (of metal halides, carbonyls and RuO₄), all four methods put the way from the gaseous precursor to the film too far uphill, by a mean 1.6 to 1.9 eV a molecule (47% to 57% of the mean size). Their spread doesn't show this error, and how it's shared among the steps is unknown.", "A random 75 early fragments were searched again, about three times as hard and from another seed. In rev-vdW-DF2 that found a state over 0.1 eV lower (3% of a mean formation energy) in 6 of them, by at most 0.8 eV. The larger ones among them had had about 50 to 65 starts on PET-MAD, where later ones have 112."], "first_starts_that_became_something_else_on_PET-MAD": {"AlH(Me-amd)* + H*": 55, "Al(Me-amd)* + 2 H*": 39}, "adsorption_energy_eV": {"reaction": "AlH2(Me-amd)(g) → AlH2(Me-amd)*", "rev-vdW-DF2": -4.16, "r²SCAN+rVV10": -4.81, "optB88-vdW": -4.05, "RPBE": -3.14, "range": "1.67 eV, 41% of their mean size (0.76 eV without RPBE)", "signs": "agree"}, "formation_energy_eV": {"reaction": "Al(solid) + 4 CH4(g) + 2 NH3(g) → AlH2(Me-amd)* + 5.5 H2(g)", "rev-vdW-DF2": -0.06, "r²SCAN+rVV10": -0.05, "optB88-vdW": -0.22, "RPBE": 1.85, "range": "2.07 eV, 380% of their mean size (0.17 eV without RPBE)", "signs": "differ, but only by RPBE's"}, "desorption": {"about": "Whole, by detailed balance with an ideal gas, assuming that every collision sticks with no barrier, on 15 sites a nm². It may react sooner. The adsorbate's atoms vibrate harmonically on a rigid slab, with imaginary modes and those under 50 cm⁻¹ raised to that, which understates the entropy of what is loosely bound.", "°C": [200, 300, 400], "rev-vdW-DF2_zero_point_change_on_adsorbing_eV": 0.05, "free_energy_of_adsorption_at_10_Pa_eV": {"rev-vdW-DF2": [-2.81, -2.54, -2.28], "r²SCAN+rVV10": [-3.45, -3.19, -2.92], "optB88-vdW": [-2.7, -2.43, -2.17], "RPBE": [-1.78, -1.52, -1.25]}, "log10_rate_constant_per_s": {"rev-vdW-DF2": [-26.0, -18.5, -13.3], "r²SCAN+rVV10": [-32.9, -24.2, -18.1], "optB88-vdW": [-24.9, -17.6, -12.5], "RPBE": [-15.1, -9.5, -5.6], "range": [17.8, 14.7, 12.5], "range_without_RPBE": [8.0, 6.6, 5.6]}}, "in_rev-vdW-DF2": {"bonded": "Al to 3 Ir; H to 1 Ir (×2)", "bonds_to_the_slab_Å": {"Al1–Ir(s)": [2.5, 2.51, 2.62], "H17–Ir(s)": [1.62], "H18–Ir(s)": [1.62]}, "own_bonds_Å": {"Al1–N6": 1.94, "C2–N6": 1.44, "Al1–C7": 2.36, "N6–C7": 1.33, "C7–C8": 1.49, "Al1–N12": 1.92, "C7–N12": 1.34, "N12–C13": 1.44}, "bader_charge_e": 1.15, "bader_charges_e": {"Al1": 2.29, "C2": 0.37, "N6": -1.35, "C7": 0.99, "C8": 0.02, "N12": -1.36, "C13": 0.37}, "work_function_eV": {"clean": 5.75, "with_it": 3.85}, "d_band_centre_of_the_bonded_atoms_when_clean_eV": -2.13, "largest_move_of_a_slab_atom_Å": 0.15, "wavenumbers_cm-1": "33 40 48 62 72 87 88 118 143 157 182 249 261 265 312 372 383 516 558 583 585 621 625 802 931 1012 1064 1087 1107 1126 1138 1259 1348 1386 1402 1422 1425 1438 1442 1443 1446 1495 1521 2020 2025 2897 2905 2941 2947 2960 2997 3002 3009 3058", "poses_and_their_eV_above_it_on_the_structures_mesh": [["Al to 3 Ir; H to 1 Ir (×2)", 0.0], ["Al to 3 Ir; H to 1 Ir (×2)", 0.06], ["Al to 3 Ir; N to 2 Ir; C to 1 Ir; H to 1 Ir (×2)", 0.93], ["Al to 3 Ir; N to 1 Ir; H to 1 Ir", 1.01], ["Al to 3 Ir; N to 1 Ir; C to 1 Ir; N to 2 Ir; H to 1 Ir", 1.15]], "structure_Å": "Al1 0.00 0.00 2.03; C2 -0.02 -2.36 4.21; H3 -0.02 -3.06 3.36; H4 -0.91 -2.57 4.82; H5 0.88 -2.58 4.81; N6 -0.01 -1.02 3.68; C7 0.00 0.11 4.39; C8 -0.01 0.22 5.88; H9 0.88 0.78 6.21; H10 -0.02 -0.76 6.36; H11 -0.89 0.79 6.21; N12 0.00 1.17 3.56; C13 0.01 2.55 3.97; H14 0.02 3.18 3.07; H15 -0.89 2.81 4.55; H16 0.90 2.80 4.57; H17 -1.82 -0.92 1.70; H18 1.82 -0.94 1.70; Ir(s) -1.44 -0.77 0.13; Ir(s) -0.01 1.67 0.02; Ir(s) 1.43 -0.78 0.13"}, "notes_on_the_results": {"doubts": ["It is 1.15 eV higher in rev-vdW-DF2 in the lowest pose found with no bond past the usual limit."]}, "run_times": ["a search for a fragment's poses with the learned potential PET-MAD (114 atoms): 1,094 s on 16 vCPUs (Intel Xeon).", "relaxations with a learned potential, and not DFT (114 atoms): 39 s on one shared H100.", "rev-vdW-DF2 relaxation of a slab, 7 runs (96 to 114 atoms): 58 to 652 s each on 16 vCPUs (AMD EPYC, Intel Xeon).", "rev-vdW-DF2 single point on a slab, with a search for lower electronic states, 3 runs (96 to 114 atoms): 37 to 1,510 s each on 16 vCPUs (AMD EPYC, Intel Xeon).", "r²SCAN+rVV10 single point on a slab, with a search for lower electronic states, 2 runs (96 to 114 atoms): 260 to 276 s each on 16 vCPUs (AMD EPYC).", "optB88-vdW single point on a slab, with a search for lower electronic states, 2 runs (96 to 114 atoms): 70 to 167 s each on 16 vCPUs (AMD EPYC, Intel Xeon).", "RPBE single point on a slab, with a search for lower electronic states, 2 runs (96 to 114 atoms): 52 to 87 s each on 16 vCPUs (AMD EPYC, Intel Xeon).", "rev-vdW-DF2 force constants of an adsorbate by finite differences in the DFT code, 3 runs (114 atoms): 843 to 3,509 s each on 16 vCPUs (AMD EPYC, Intel Xeon)."]}